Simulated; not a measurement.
{"film": "amorphous In–Ga–Zn oxide (In:Ga:Zn = 1:4:1)", "defect": "an added O₂ molecule", "series": "O₂ molecules in amorphous In–Ga–Zn oxide (In:Ga:Zn = 1:4:1), from site to site", "method": "Plane-wave PAW DFT in our DFT code, at the one k-point (¼, ¼, ¼) and at the film's own fixed lattice. r²SCAN found the structures, with the middle of a smooth cutoff at 330 eV in the searches and then at 540 eV. HSE06, DD-PBE0 and HISS are single points at those structures, at 510 eV. DD-PBE0 has 1/ε∞ = 0.294 of exact exchange, by the film's calculated ε∞, and HISS is a double range-separated hybrid. An even number of electrons was relaxed without spin, and then tested for a lower magnetic state in r²SCAN, but not in the hybrids. \"HSE06, relaxed\" is no single point, but has each structure converged again in HSE06. At each charge DFT relaxed starting structures about the site. Where a first round of those gave a form of the wanted sort, with an even number of electrons, a learned potential proposed more. The lowest form of that sort was taken, which needn't be the lowest in the cell. Where hops were searched, it then settled, step by step, into any lower minimum that it reaches with its charge kept, either over less than 0.2 eV or, if that minimum is no hop away, by a way no higher than its lowest hop. The film wasn't annealed about it. The two added O stay bonded: as a molecule at 0, a superoxide at −1 and a peroxide at −2. Unlike other even forms, the molecule was relaxed with spin, as a triplet, and has to keep at least 1.4 of its spin of 2 on its own atoms. Two separate added O may lie lower, and so may the charge −4, as two oxide ions. The first starts lay within about 3.5 Å of the chosen O, and were followed wherever they relaxed to. No dispersion correction was added, which would lower a molecule's energy in the film. Its turning and rattling are treated as harmonic vibrations, which is crude in a wide void. A formation energy has the Fermi level at the same method's conduction edge, counts O from ½O₂ at rest, and has Kumagai and Oba's correction for a charge's images. A level (q/q′) is the Fermi level at which those charges' lowest forms tie. Unless they say otherwise, levels are counted from the same method's conduction edge in the perfect cell, with its atoms at rest, so a positive one is in the band. The valence edge is that cell's highest filled level, and a level under it means that the holes would rather be in the band. Two charges' forms may lie at different places, and what is calculated from both then includes the energy of that move. The edges are from a 2×2×2 mesh through Γ. Electrons that spread over more than a quarter of the atoms are the band's, and give no value. Atoms' charges and spins, lengths and harmonic wavenumbers are r²SCAN's, the last with all but the defect's own atoms held. A free energy adds the ideal gases, those atoms' modes and an O₂'s spin states, less the chosen O's three modes for each O of the film that those atoms include or replace, and no other change in the film's vibrations or edges. To see whether the glass itself had relaxed, each of r²SCAN's forms was undone and relaxed, which can miss a gain. A form one hop away wasn't, and may include one. It's the end of a hop that was recorded, and others may end lower. In, Ga and Zn count as bonded to O, F or N within 2.65, 2.35 and 2.5 Å, and to Cl within 0.35 more. Two anions are bonded within 2.1 Å, or 2.3 with Cl. A metal's count of O leaves out an added O₂. Its bond to O is broken or made if it passes that length by 0.15 Å on both sides. Coordinates are in Å from the middle of the defect's anions, or from the O that has most of a lone hole, as are a form's distances to the chosen site and to other forms. The film's change leaves out any atom that is added or taken out, with its bonds.", "film's_making": "The film is modelled by 8 cubic, periodic and stoichiometric cells of 174 atoms, with no surface and no hydrogen of their own. A learned potential cooled each from a melt, at 10 K/ps from 1,900 to 700 K, at no pressure. r²SCAN relaxed the cells to zero pressure, though a cube keeps a shear stress of about 1 GPa, and aged them: it put a vacancy (neutral, and +2) or a proton at each O, or a hydride beside each metal atom, relaxed, undid that and relaxed again, and kept any form that was over 0.04 eV lower with no O–O or metal–metal bond. A wider search can still find lower ones. A sputtered or ALD film isn't made so, and its structure may differ.", "known_errors": "At 30 sites of ten such defects in three compositions, r²SCAN's search was repeated with up to twice the starts and other random shakes. Of their 55 forms, 51 kept their energy within 0.05 eV. The other four differed by 0.3 to 0.5 eV (20 to 35% of r²SCAN's mean gap), two each way, so a search can miss a lower form. In cells four times as large, relaxed again in r²SCAN at the lower cutoff and with no new search, 55 formation energies moved by 0.13 eV, and 39 levels by 0.12 (root mean squares; both about 9% of that gap). Those of charged added O, of two holes and of two trapped electrons moved by up to 0.5. At the same structures, 16 r²SCAN levels differed in VASP by 0.04 eV, and 47 formation energies by 0.08 (root mean squares; 3 and 6% of that gap). From each method's conduction edge, 27 two-electron levels of added O, and of N, F or Cl in an O's place, lay on average 0.60 eV higher in r²SCAN than in the RPA with G₀W₀'s edge, and 0.42 higher in HSE06 (20 and 14% of G₀W₀'s gap). DD-PBE0's and HISS's differed from the RPA's by 2 and 4% of it (root mean squares).", "lab_check": "No energy or level of this defect in an amorphous film was compared with a measurement, so those and their trends with composition are unchecked. We found no sound measured energy of a peroxide of In, Ga or Zn. In crystals, the enthalpies of making Li₂O₂, SrO₂ and BaO₂ from their metals' oxides and O₂ were compared with measured ones, at 298 K and with r²SCAN's harmonic modes. HSE06's were too high by 0.29 eV for each added O (a root mean square; 49% of their size), which misses our bar of 0.2 eV, DD-PBE0's by 49%, HISS's by 41% and r²SCAN's by 27%. HSE06's changes between metals were off by 17% of the measured changes, within our bar of 50%. HSE06's gap of amorphous InGaZnO₄ is 21% under measured ones, and DD-PBE0's and HISS's are 8 to 9% over.", "cell": {"atoms": "In12 Ga48 Zn12 O102", "side_Å": 13.08, "film's_density_g/cm³": 5.53}, "site": "cell 6, site 122, an O that was chosen beside its cell's widest void", "cell's_gap_eV": {"r²SCAN": 1.68, "HSE06": 2.82, "DD-PBE0": 3.96, "HISS": 3.75, "HSE06, relaxed": 2.9}, "calculated_static_permittivity_in_the_correction": 11.9, "charges": [{"charge": "0", "starting_structures": "26, of which 3 shared their charge with a band, or had another spin on the molecule", "it_is": "a triplet O₂ molecule", "bonds": ["O–O at 1.204 Å"], "its_anions": [{"atom": "O", "its_metals_(and_how_many_O_each_has)": "none", "Bader_charge_e": -0.03, "spin": 0.96}, {"atom": "O", "its_metals_(and_how_many_O_each_has)": "none", "Bader_charge_e": -0.03, "spin": 0.95}], "from_the_chosen_site_Å": 2.49, "film's_change": {"furthest_move": "O by 0.25 Å"}, "its_own_atoms'_wavenumbers_cm⁻¹": [1609, 209, 166, 133, 89, 73], "formation_energy_eV": {"r²SCAN": 0.24, "HSE06": 0.56, "DD-PBE0": 0.53, "HISS": 0.45, "HSE06, relaxed": 0.56}, "to_add_for_a_free_energy_eV": {"against": "0.2 bar of O₂", "100 °C": 0.6, "250 °C": 0.82}}, {"charge": "−1", "starting_structures": "14, of which 1 shared their charge with a band, or had another spin on the molecule", "it_is": "a superoxide ion", "bonds": ["O–O at 1.315 Å"], "its_anions": [{"atom": "O", "its_metals_(and_how_many_O_each_has)": "Ga at 2.05 Å (4 O), Zn at 2.13 Å (4 O)", "Bader_charge_e": -0.47, "spin": 0.4}, {"atom": "O", "its_metals_(and_how_many_O_each_has)": "Ga at 2.22 Å (4 O)", "Bader_charge_e": -0.3, "spin": 0.54}], "from_the_chosen_site_Å": 3.07, "film's_change": {"furthest_move": "O by 0.62 Å", "move_over_0.5_Å": "1 O", "bonds_broken": "1 Ga–O"}, "atoms_within_3.5_Å_xyz": "O 0.01 0.20 -0.63; O -0.01 -0.20 0.63; Zn 1.98 0.53 -1.35; Ga -1.17 -0.54 -2.14; Ga 1.75 0.55 1.77; O 2.06 -1.41 -0.70; O 2.07 1.61 0.29; O -2.31 -1.14 -0.82; O 0.38 0.91 2.99; O -1.47 1.22 -2.53; O 0.44 -1.18 -2.95; O 1.88 -1.19 2.42", "its_own_atoms'_wavenumbers_cm⁻¹": [1212, 515, 293, 258, 216, 153], "highest_filled_Kohn–Sham_level,_where_it's_over_the_valence_edge_and_lies_at_the_defect,_from_the_conduction_edge_eV": {"r²SCAN": -0.75, "HSE06": -1.98, "DD-PBE0": -3.15, "HISS": -3.01, "HSE06, relaxed": -1.82}, "formation_energy_eV": {"r²SCAN": 0.37, "HSE06": 0.46, "DD-PBE0": -0.07, "HISS": -0.14, "HSE06, relaxed": 0.42}, "of_which_the_images'_correction_in_r²SCAN_eV": 0.12, "to_add_for_a_free_energy_eV": {"against": "0.2 bar of O₂", "100 °C": 0.72}}, {"charge": "−2", "starting_structures": "58", "it_is": "a peroxide ion", "bonds": ["O–O at 1.456 Å"], "its_anions": [{"atom": "O", "its_metals_(and_how_many_O_each_has)": "Ga at 1.92 Å (4 O), In at 2.09 Å (4 O)", "Bader_charge_e": -0.74}, {"atom": "O", "its_metals_(and_how_many_O_each_has)": "Ga at 1.88 Å (3 O)", "Bader_charge_e": -0.67}], "from_the_chosen_site_Å": 3.44, "film's_change": {"furthest_move": "O by 3.04 Å", "move_over_0.5_Å": "6 O and 1 Ga", "bonds_broken": "1 In–O and 4 Ga–O", "bonds_made": "1 In–O, 3 Ga–O and 1 Zn–O"}, "atoms_within_3.5_Å_xyz": "O -0.48 0.50 0.22; O 0.48 -0.50 -0.22; Ga 0.86 -1.56 1.28; Ga -0.99 1.71 -1.19; In -1.47 0.42 2.06; O -1.11 0.29 -2.46; O 0.84 2.21 -1.43; Ga -0.99 -1.54 -2.15; O -0.63 -1.57 2.30; Ga 2.40 1.57 -0.66; O -1.78 -2.29 -0.64; O 2.22 1.72 1.18; O -1.98 2.57 0.08; O 2.03 -2.57 0.23; O 2.09 -0.85 2.50; O 3.05 0.10 -1.45", "its_own_atoms'_wavenumbers_cm⁻¹": [950, 643, 516, 333, 198, 154], "highest_filled_Kohn–Sham_level,_where_it's_over_the_valence_edge_and_lies_at_the_defect,_from_the_conduction_edge_eV": {"HSE06, relaxed": -2.29}, "formation_energy_eV": {"r²SCAN": -0.32, "HSE06": -0.15, "DD-PBE0": -1.07, "HISS": -0.85, "HSE06, relaxed": -0.22}, "of_which_the_images'_correction_in_r²SCAN_eV": 0.42, "to_add_for_a_free_energy_eV": {"against": "0.2 bar of O₂"}}], "between_the_charges'_forms_in_r²SCAN_Å": {"0 and −1": 1.1, "0 and −2": 4.1, "−1 and −2": 5.2}, "levels_from_the_conduction_edge_eV": {"(0/−2)": {"r²SCAN": -0.28, "HSE06": -0.36, "DD-PBE0": -0.8, "HISS": -0.65, "HSE06, relaxed": -0.39}, "(0/−1)": {"r²SCAN": 0.13, "HSE06": -0.1, "DD-PBE0": -0.6, "HISS": -0.6, "HSE06, relaxed": -0.13}, "(−1/−2)": {"r²SCAN": -0.69, "HSE06": -0.61, "DD-PBE0": -1.0, "HISS": -0.71, "HSE06, relaxed": -0.64}}, "correlation_energy_U,_the_second_electron's_level_less_the_first's_eV": {"r²SCAN": -0.82, "HSE06": -0.51, "DD-PBE0": -0.39, "HISS": -0.12, "HSE06, relaxed": -0.51}, "stablest_of_these_charges_at_the_conduction_edge,_before_any_hop": {"r²SCAN": "−2", "HSE06": "−2", "DD-PBE0": "−2", "HISS": "−2", "HSE06, relaxed": "−2"}, "those_methods_agree_on_it": true, "note_on_the_runs": "A run of rough relaxations has up to four, with the time of all and the steps of the longest.", "run_times": ["rough r²SCAN relaxations of a search, in our DFT code, 7 runs (176 atoms): 444 to 4,867 s each on 8 vCPUs (AMD EPYC, Intel Xeon).", "rough r²SCAN relaxations of a search, in our DFT code, 36 runs (174 to 176 atoms): 77 to 2,072 s each on 4 vCPUs (AMD EPYC, Intel Xeon).", "relaxations with a learned potential, and not DFT, 2 runs (176 atoms): 5 s each on one shared H100.", "r²SCAN relaxation and single point, in our DFT code (176 atoms): 349 s on 16 vCPUs (AMD EPYC).", "single points in HSE06, DD-PBE0, HISS, with the search for lower states, in our DFT code, 3 runs (176 atoms): 51 to 144 s each on one H100.", "HSE06 relaxation and single point, in our DFT code, 3 runs (176 atoms): 33 to 60 s each on one H100.", "r²SCAN force constants by finite differences, in our DFT code, 4 runs (174 to 176 atoms): 294 to 1,579 s each on 8 vCPUs (AMD EPYC, AMD EPYC 9755, Intel Xeon).", "r²SCAN relaxation and single point, in our DFT code, 3 runs (174 to 176 atoms): 183 to 1,032 s each on 8 vCPUs (AMD EPYC, Intel Xeon).", "the molecule O₂ in each method, in our DFT code (2 atoms): 68 s on one H200.", "single points in HSE06, DD-PBE0, HISS, with the search for lower states, in our DFT code (174 atoms): 970 s on 16 vCPUs (AMD EPYC).", "HSE06 relaxation and single point, in our DFT code (174 atoms): 1,206 s on 16 vCPUs (Intel Xeon).", "single points in r²SCAN, HSE06, DD-PBE0, HISS, with the search for lower states, in our DFT code (174 atoms): 3,591 s on 32 vCPUs (AMD EPYC).", "single points in HSE06, with the search for lower states, in our DFT code (174 atoms): 40 s on one H100."]}